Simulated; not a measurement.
{"formula": "RbP", "space_group": "Pnma", "property": "electric field gradients and quadrupole couplings", "method": {"name": "r²SCAN+rVV10", "program": "dft", "known_error": "In our tests on 74 crystals, 83 quadrupole couplings of various elements lay typically 10% from the measured ones, and within 25% four times in five, though small ones can be far off."}, "notes": ["The gradients are for atoms at rest. Vzz is the tensor's principal value of largest size. A coupling is the size of eQVzz/h, for the isotope's tabulated quadrupole moment Q (Stone, IAEA, INDC(NDS)-0833, 2021). A site's number counts its element's sites in the structure's order."], "caution": "Some of these results are doubtful; see the notes after them.", "structure": {"cell": {"a": 19.354, "b": 3.845, "c": 6.39}, "sites": [["Rb", "4c", 0.0351, 0.25, 0.2354], ["Rb", "4c", 0.2855, 0.25, 0.9177], ["P", "4c", 0.1118, 0.25, 0.7392], ["P", "4c", 0.3617, 0.25, 0.4176]], "relaxed_in": "r²SCAN+rVV10", "starting_structure": "a calculated one from the Open Quantum Materials Database"}, "values": {"sites": {"Rb1": {"Vzz_1e21_V_per_m2": -2.84, "asymmetry": 0.24, "Vzz_axis": "at 39° to its shortest bond (to P)", "isotope": "87Rb", "quadrupole_coupling_size_MHz": 9.17, "highest_NQR_line_MHz": 4.63}, "Rb2": {"Vzz_1e21_V_per_m2": -4.42, "asymmetry": 0.07, "Vzz_axis": "at 47° to its shortest bond (to P)", "isotope": "87Rb", "quadrupole_coupling_size_MHz": 14.3, "highest_NQR_line_MHz": 7.14}, "P1": {"Vzz_1e21_V_per_m2": 11.1, "asymmetry": 0.69}, "P2": {"Vzz_1e21_V_per_m2": 11.1, "asymmetry": 0.68}}}, "ground_state": {"method": "r²SCAN+rVV10", "program": "dft", "energy_above_hull_meV_per_atom": 89, "magnetic_order": "none"}, "notes_on_the_results": {"notes": ["At P1 and P2, a coarser mesh of k-points may change the gradient by up to a quarter, or by 0.04 × 10²¹ V/m² where it is small.", "The remaining notes are on the crystal's structure and ground state.", "The crystal's relaxation began in space group P2_12_12_1 with 16 atoms in the primitive cell, and ended within 0.03 Å of the higher symmetry of space group Pnma.", "Another structure of this formula, one built by analogy with a form of RbSb, in space group P2_1/c, lies 86 meV per atom below the crystal."]}, "run_times": {"this_property": ["r²SCAN+rVV10 single point with electric field gradients, 2 runs (16 atoms): 20 s (420 k-points) and 24 s (200 k-points) on 16 vCPUs (Intel Xeon)."]}}